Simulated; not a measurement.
{"formula": "Fe3Ni2Rh", "space_group": "Cmmm", "property": "electric field gradients and quadrupole couplings", "method": {"name": "r²SCAN", "program": "our DFT code", "known_error": "In our tests on 74 crystals, none a known magnet or with a U, 83 quadrupole couplings lay typically 10% from the measured ones, but small ones can be far off, and in four salts with nearly degenerate d orbitals Fe's Mössbauer splittings were mostly 1.6 to 3 times too large."}, "notes": ["The gradients are for atoms at rest. Vzz is the tensor's principal value of largest size. A coupling is the size of eQVzz/h, for the isotope's tabulated quadrupole moment Q (Stone, IAEA, INDC(NDS)-0833, 2021). A site's number counts its element's sites in the structure's order.", "The gradients are those of the magnetic state, whose order, uneven filling of the orbitals or slight distortion can give a site a gradient or an asymmetry that the structure's symmetry forbids. Where it makes a site's atoms differ, the largest is given. An NQR line leaves out the hyperfine field of that order, which would split it.", "The remaining notes are on the crystal's structure and ground state.", "r²SCAN puts the magnetic metals Cr, Fe and Co too low in energy beside many of their compounds, so one that has been made can seem unstable, most of all where that element is among its competing phases.", "r²SCAN can give a metal moments that are too large, or that the real one lacks, and can choose the wrong order."], "caution": "Some of these results are doubtful; see the notes after them.", "structure": {"cell": {"a": 3.693, "b": 11.04, "c": 7.021}, "sites": [["Fe", "4k", 0, 0, 0.2411], ["Fe", "8n", 0, 0.3353, 0.2414], ["Ni", "2b", 0.5, 0, 0], ["Ni", "2c", 0.5, 0, 0.5], ["Ni", "4i", 0, 0.1671, 0], ["Rh", "4j", 0, 0.1616, 0.5]], "relaxed_in": "r²SCAN", "starting_structure": "a calculated one from the Alexandria database"}, "values": {"sites": {"Fe1": {"Vzz_1e21_V_per_m2": -2.29, "asymmetry": 0.95}, "Fe2": {"Vzz_1e21_V_per_m2": 1.85, "asymmetry": 0.65}, "Ni1": {"Vzz_1e21_V_per_m2": -1.68, "asymmetry": 0.15, "Vzz_axis": "along c", "isotope": "61Ni", "quadrupole_coupling_size_MHz": 6.59, "highest_NQR_line_MHz": 3.31}, "Ni2": {"Vzz_1e21_V_per_m2": 2.16, "asymmetry": 0.03, "Vzz_axis": "along c", "isotope": "61Ni", "quadrupole_coupling_size_MHz": 8.48, "highest_NQR_line_MHz": 4.24}, "Ni3": {"Vzz_1e21_V_per_m2": -2.26, "asymmetry": 0.05, "Vzz_axis": "along c", "isotope": "61Ni", "quadrupole_coupling_size_MHz": 8.83, "highest_NQR_line_MHz": 4.42}, "Rh": {"Vzz_1e21_V_per_m2": 1.67, "asymmetry": 0.02}}}, "ground_state": {"method": "r²SCAN", "program": "our DFT code", "energy_above_hull_meV_per_atom": 74, "magnetic_order": "ferromagnetic"}, "notes_on_the_results": {"notes": ["By Löwdin's projections, Ni1's d orbitals hold 8.80 electrons, and dxy + dx²−y² − (dxz + dyz)/2 − dz² is −0.04, with z along the axis of Vzz; Ni2's d orbitals hold 8.81 electrons, and dxy + dx²−y² − (dxz + dyz)/2 − dz² is −0.02, with z along the axis of Vzz; Ni3's d orbitals hold 8.80 electrons, and dxy + dx²−y² − (dxz + dyz)/2 − dz² is −0.07, with z along the axis of Vzz. These counts move charge from anions to cations, so they compare only between sites with like neighbours, and to about 0.03 electron. A positive imbalance makes Vzz more positive, but uneven p orbitals, which aren't counted, often outweigh it.", "The gradient at Ni1, Ni2 and Ni3 is less sure than the known error says. In our repeats of gradients over 0.3 × 10²¹ V/m² that passed our other checks, our DFT code's and VASP's sizes differed by over a quarter at 17 of 48 sites of Ni and 12 of 44 of Ir, against 4% of all others.", "At Fe1, Fe2 and Rh, a coarser mesh of k-points may change the gradient by up to a quarter, or by 0.04 × 10²¹ V/m² where it is small.", "Where the asymmetry is near 1, Vzz's sign and axis say little."]}, "run_times": {"this_property": ["Our DFT code, r²SCAN single point with electric field gradients, 2 runs (12 atoms, spin-polarised): 36 s (600 k-points) and 90 s (1,344 k-points) on 16 vCPUs (AMD EPYC).", "Our DFT code, r²SCAN single point (12 atoms, 600 k-points, spin-polarised): 52 s on 16 vCPUs (AMD EPYC).", "Together these used 47 vCPU-minutes."]}}